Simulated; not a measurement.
{"step": "Ni(EtCp)* → Ni(cyclo[C(CHCH3)CHCHCHCH])* + H*", "abbreviations": {"EtCp": "ethylcyclopentadienyl, C7H9"}, "face": "δ-Ni₂Si(100)", "about": "Part of a network of reactions for the thermal atomic layer deposition of Ni2Si on itself. The slab was cut from the crystal at rev-vdW-DF2's lattice (a = 5.016, b = 3.715, c = 7.040 Å), and is 6.9 Å thick, with its lowest 44% of atoms held and Ni outermost. In rev-vdW-DF2 it had the lowest surface energy, by only 1 to 3%, of 57 endings of 9 low-index faces that aren't polar, each in its smallest cell, at chemical potentials midway between those of the film's equilibria with its two neighbouring solids. In rev-vdW-DF2's tests of this slab with Cl, CO and an adatom, a finer k-mesh than the energies' moved an energy of adsorption by up to 0.007 eV (0.5%), a wider cell (where the site was the same) by 0.009 eV (0.7%), and more held layers by 0.07 eV (5.0%), where the percentages are of those energies' mean size. The film is taken to be this form of the crystal, though it may grow in another, or be amorphous.", "method": "Plane-wave PAW DFT in our DFT code. rev-vdW-DF2 made the structures and vibrations, from starts that learned potentials proposed, and r²SCAN+rVV10, optB88-vdW and RPBE are single points on those structures. optB88-vdW is close kin to rev-vdW-DF2, so their agreement shows little, and RPBE has no dispersion, so it binds large fragments too weakly. A star marks what is adsorbed. Each fragment is alone in its cell on a clean face, where a film that grows is crowded and rough. Energies are electronic, with no zero-point energy unless they say so. The slab is Ni48Si24, with its lowest 32 atoms held, in a cell of 1.05 nm² by 25 Å, with a dipole correction. Its k-mesh is 2×2 shifted for structures and 3×3 for energies, which are extrapolated from a Gaussian smearing of 0.2 eV. Each energy had a search for lower electronic states. rev-vdW-DF2's also tested for a magnet, and the other methods have spin only where it found one. Wavenumbers are with the slab held still, so by the reduced mass the stretch of a bond to one of its atoms is too low, by up to about half where that atom is much the lighter. Reactants and products are each at their lowest found, and apart, from runs that aren't among those timed here. Atoms count as bonded within 1.22 times the sum of their covalent radii plus 0.1 Å, and hollows of different stacking aren't told apart.", "search": "The learned potential PET-MAD began 18 scans and 40 guesses with the bonds half made, and refined the lowest, which it also tried at 24 other places. Another learned potential climbed from 32 copies of the lowest tops. DFT tried 4 of the lowest paths, and a lower one may exist. Moves between sites and conformers are taken to be faster than the step. One calculator jumped between all these structures, which is the likely cause of any warning on its trajectory's energy.", "known_errors": ["Against 15 barriers of small molecules on Ru, Rh, Ir and NiAl, derived from measurements (three are those of functionals that match molecular beams, one of them RPBE), the mean absolute error was 0.41 eV (46% of the mean size) in rev-vdW-DF2, 0.50 (55%) in r²SCAN+rVV10, 0.35 (39%) in optB88-vdW and 0.16 (18%) in RPBE. On average rev-vdW-DF2 put the 7 from the gas 0.56 eV (77%) too low, the 5 splittings on the surface 0.29 eV (31%) too low and the 3 recombinations 0.28 eV (22%) too high. In rev-vdW-DF2, 29 differences between them of over 0.2 eV (0.87 on average) were 58% off, and 86% had the right sign. So rev-vdW-DF2 missed our pass mark (0.2 eV and 25%, with differences under 50% off and 85% right in sign). RPBE met it. Trends between faces are barely tested. No measured case had a halogen, a precursor or a large ligand, or was on Mo or a silicide.", "In all 26 whole reactions that were checked against tabulated enthalpies (of metal halides, carbonyls and RuO₄), all four methods put the way from the gaseous precursor to the film too far uphill, by a mean 1.6 to 1.9 eV a molecule (47% to 57% of the mean size). Their spread doesn't show this error, and how it's shared among the steps is unknown.", "A random 162 steps were searched again on PET-MAD alone, about three times as hard and from another seed. In rev-vdW-DF2 its top was over 0.1 eV lower (about 14% of a typical barrier) in 24, and that much higher in 11. Only 10 of the lower ones were converged saddles that lead to the products, and those were at most 0.5 eV lower.", "As a test of the program alone, VASP made r²SCAN+rVV10 single points on the same structures for 1099 steps of smaller fragments without spin. Its barriers differed from our DFT code's by a mean 0.004 eV (0.6% of their mean size), and by at most 0.03."], "outcome": "The top is a saddle that was converged on DFT's forces, with a negative curvature along its mode. DFT relaxations from its two sides gave the structures before and after it. Those could stop at 0.05 eV/Å, so either may be a shelf and no true minimum.", "top_above_the_reactants_eV": {"rev-vdW-DF2": 0.24, "r²SCAN+rVV10": 0.28, "optB88-vdW": 0.27, "RPBE": 0.32, "range": "0.08 eV, 29% of their mean size (0.04 eV without RPBE)"}, "reaction_energy_eV": {"rev-vdW-DF2": -0.26, "r²SCAN+rVV10": -0.21, "optB88-vdW": -0.26, "RPBE": -0.14, "range": "0.12 eV, 55% of their mean size (0.05 eV without RPBE)", "signs": "agree"}, "rates": {"about": "By transition-state theory, at kT/h over the highest in free energy of the top and the two sides, with no tunnelling, diffusion or count of equivalent paths. Where two fragments meet, a constant is per site, and is to be multiplied by both coverages. The adsorbate's atoms vibrate harmonically on a rigid slab, with imaginary modes and those under 50 cm⁻¹ raised to that, which understates the entropy of what is loosely bound.", "°C": [200, 300, 400], "forward": {"rev-vdW-DF2_zero_point_change_to_the_top_eV": -0.11, "rev-vdW-DF2_prefactor_over_the_top_at_300_°C_per_s": "3.9e+12", "log10_rate_constant_per_s": {"rev-vdW-DF2": [11.2, 11.5, 11.7], "r²SCAN+rVV10": [10.7, 11.1, 11.4], "optB88-vdW": [10.8, 11.2, 11.5], "RPBE": [10.2, 10.7, 11.0], "range": [1.0, 0.8, 0.7], "range_without_RPBE": [0.5, 0.4, 0.3]}}, "backward": {"rev-vdW-DF2_zero_point_change_to_the_top_eV": 0.0, "rev-vdW-DF2_prefactor_over_the_top_at_300_°C_per_s": "1.2e+13", "log10_rate_constant_per_s": {"rev-vdW-DF2": [7.7, 8.7, 9.4], "r²SCAN+rVV10": [7.8, 8.7, 9.4], "optB88-vdW": [7.4, 8.4, 9.1], "RPBE": [8.1, 9.0, 9.6], "range": [0.7, 0.6, 0.5], "range_without_RPBE": [0.4, 0.3, 0.3]}}}, "in_rev-vdW-DF2": {"apart": {"Ni(EtCp)*": "Ni to 2 Ni and 2 Si; C to 1 Ni (×4)", "Ni(cyclo[C(CHCH3)CHCHCHCH])*": "Ni to 4 Ni and 3 Si; C to 1 Ni (×4)", "H*": "H to 2 Ni"}, "along_the_path": {"before": {"eV_against_the_top_on_the_structures_mesh": -0.23, "parting_C6–H7_Å": 1.19, "bonded": "Ni to 2 Ni and 2 Si; C to 1 Ni (×4)"}, "top": {"eV_against_the_top_on_the_structures_mesh": 0.0, "parting_C6–H7_Å": 1.55, "bonded": "Ni to 3 Ni and 2 Si; C to 1 Ni (×4)"}, "after": {"eV_against_the_top_on_the_structures_mesh": -0.44, "parting_C6–H7_Å": 2.44, "bonded": "Ni to 4 Ni and 2 Si; H to 1 Ni; C to 1 Ni (×4)"}}, "at_the_top": {"bonds_to_the_slab_Å": {"Ni1–Si(s)": [2.27, 2.33], "Ni1–Ni(s)": [2.49, 2.53, 2.69], "C10–Ni(s)": [2.09], "C12–Ni(s)": [2.17], "C14–Ni(s)": [2.15], "C16–Ni(s)": [2.12]}, "own_bonds_Å": {"Ni1–C6": 2.04, "C2–C6": 1.52, "Ni1–H7": 1.54, "Ni1–C9": 2.03, "C6–C9": 1.45, "C9–C10": 1.47, "C10–C12": 1.42, "C12–C14": 1.48, "C9–C16": 1.47, "C14–C16": 1.42}, "bader_charge_e": -0.25, "bader_charges_e": {"Ni1": 0.08, "C2": 0.04, "C6": -0.07, "C9": -0.09, "C10": -0.12, "C12": -0.11, "C14": -0.11, "C16": -0.12}, "work_function_eV": {"clean": 4.95, "with_it": 3.98}, "d_band_centre_of_the_bonded_atoms_when_clean_eV": -1.58, "largest_move_of_a_slab_atom_Å": 0.35, "wavenumbers_cm-1": "861i 65 77 121 127 161 173 207 221 222 246 344 364 427 443 574 596 610 669 700 721 766 780 838 861 939 965 1005 1022 1034 1059 1106 1175 1221 1267 1301 1331 1364 1387 1398 1433 1441 1772 2933 2991 3002 3022 3081 3093 3103 3111", "structure_Å": "Ni1 0.00 0.00 0.45; C2 -1.44 0.05 3.07; H3 -2.08 -0.84 3.03; H4 -1.33 0.34 4.13; H5 -1.96 0.85 2.53; C6 -0.08 -0.24 2.47; H7 -0.35 -1.23 1.30; H8 0.45 -1.07 2.96; C9 0.82 0.84 2.10; C10 2.28 0.71 2.04; H11 2.80 -0.18 2.40; C12 2.84 2.00 1.91; H13 3.87 2.27 2.17; C14 1.74 2.99 1.93; H15 1.90 4.03 2.21; C16 0.52 2.29 2.06; H17 -0.42 2.71 2.43; Ni(s) -0.57 -0.55 -1.92; Ni(s) 1.11 1.25 -1.46; Si(s) 1.70 -0.93 -0.75; Si(s) -1.10 1.68 -0.73; Ni(s) 0.01 -2.52 -0.48; Ni(s) 3.07 0.82 0.11; Ni(s) 0.57 3.15 0.13"}}, "run_times": ["a search for a fragment's poses with the learned potential PET-MAD (89 atoms): 849 s on 16 vCPUs (AMD EPYC).", "a search for a step's saddles with the learned potential PET-MAD (89 atoms): 1,141 s on 16 vCPUs (Intel Xeon).", "rev-vdW-DF2 search for a saddle and its ends in our DFT code, with the learned potential PET-MAD choosing the steps, 2 runs (89 atoms): 549 to 811 s each on 16 vCPUs (AMD EPYC).", "rev-vdW-DF2 relaxation of a slab in our DFT code (72 atoms): 23 s on 16 vCPUs (AMD EPYC).", "rev-vdW-DF2 single point on a slab in our DFT code, with a search for lower electronic states, 3 runs (72 to 89 atoms): 17 to 273 s each on 16 vCPUs (AMD EPYC).", "r²SCAN+rVV10 single point on a slab in our DFT code, with a search for lower electronic states, 2 runs (72 to 89 atoms): 100 to 254 s each on 16 vCPUs (AMD EPYC, Intel Xeon).", "optB88-vdW single point on a slab in our DFT code, with a search for lower electronic states, 2 runs (72 to 89 atoms): 37 to 78 s each on 16 vCPUs (AMD EPYC).", "RPBE single point on a slab in our DFT code, with a search for lower electronic states, 2 runs (72 to 89 atoms): 30 to 35 s each on 16 vCPUs (AMD EPYC).", "searches for saddles and their ends with a learned potential, and not DFT (89 atoms): 20 s on one shared H100.", "rev-vdW-DF2 force constants of an adsorbate by finite differences in our DFT code, 3 runs (89 atoms): 484 to 609 s each on 16 vCPUs (AMD EPYC, Intel Xeon)."]}